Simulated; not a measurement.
{"formula": "MgCd3Te4", "space_group": "I-42m", "property": "point defect", "of": {"defect": "Co on Mg's site"}, "method": {"name": "r²SCAN+rVV10 supercell at one k-point, searched from several starting structures in PBEsol, corrected for its size, and set against HSE06's band edges", "program": "VASP 6.6.1, with our DFT code for the band edges and the permittivity, and pydefect 0.10.1 for the correction", "known_error": "Twenty-nine levels of Ti to Cu, nearly all in tetrahedral semiconductors, were 0.2 eV from measured ones on average, but both in gaps of over 3.5 eV were 0.8 too high; formation energies were 0.5 eV off for Schottky and Frenkel pairs, nearly all in halides, and a like calculation of neutral oxygen vacancies was 0.8 eV off."}, "notes": ["Charges from +3 to −3 were calculated, in a supercell of 48 atoms whose images lie 12.2 Å apart. There, at one mean-value k-point, away from Γ, VASP relaxed 35 defect structures with PBEsol, and then, with r²SCAN+rVV10, the best at each charge that the defect held. A relaxation stops, often at its first step in the second functional, once it is predicted to gain under 4 meV more in the first or 8 meV in the second, and that gain is counted. One that runs out of steps may have up to 50 meV left. The size correction (after Kumagai and Oba) uses a static permittivity of 9.5.", "Where Co has a partly filled d or f shell, its levels are less sure, since r²SCAN misplaces such a shell.", "Only the nearest neighbours are listed, so longer bonds may be left out.", "The remaining notes are on the crystal's structure and ground state.", "The gap in r²SCAN+rVV10 is typically 20 to 30% too narrow, by our tests.", "With spin–orbit coupling a gap in r²SCAN+rVV10 is usually too narrow, so it needn't be nearer the real one than the gap without."], "caution": "Some of these results are doubtful; see the notes after them.", "values": {"host_band_gap_eV": 2.01, "stable_charges": [0, -1], "transition_levels": [{"charges": "0/-1", "above_valence_band_eV": 1.67, "below_conduction_band_eV": 0.34}], "formation_energy_with_fermi_level_at_valence_band_top_eV": {"+1": 0.55, "0": 0.45, "-1": 2.13}, "formation_energy_with_fermi_level_in_mid_gap_eV": 0.45, "growth_for_these_energies": {"favours_the_defect": "most", "chemical_potentials_from_elements_at_0_K_eV": {"Co": 0.0, "Mg": -1.77}, "in_equilibrium_with": ["elemental Co", "solid CdTe from the Materials Project", "solid CoTe₂ from the Materials Project"]}, "unpaired_electrons": {"0": 3, "-1": 2}, "capture_of_a_carrier": {"charge_before": -1, "captures": "hole", "zero_phonon_line_eV": 1.67, "relaxation_energy_eV": 0.17, "mean_phonon_energy_meV": 13, "huang_rhys_factor": 13.4, "classical_barrier_to_nonradiative_capture_eV": 3.25, "emission_peak_if_radiative_eV": 1.5, "emission_width_at_300_K_eV": 0.23}}, "structure": {"cell": {"a": 6.497, "c": 12.993}, "sites": [["Mg", "2a", 0, 0, 0], ["Cd", "2b", 0, 0, 0.5], ["Cd", "4d", 0, 0.5, 0.25], ["Te", "8i", 0.2472, 0.2472, 0.1237]], "relaxed_in": "r²SCAN+rVV10", "starting_structure": "a calculated one from the Alexandria database"}, "ground_state": {"method": "r²SCAN+rVV10", "program": "our DFT code", "energy_above_hull_meV_per_atom": 2, "magnetic_order": "none"}, "notes_on_the_results": {"notes": ["Aligned by the mean electrostatic potential, HSE06's valence-band top lies 0.24 eV below r²SCAN+rVV10's, and its conduction-band bottom 0.14 eV above r²SCAN+rVV10's, whose gap is 1.63 eV with the supercell's settings. These values leave out spin–orbit coupling, which narrows the ground state's gap by 0.26 eV. Unless it is said below, a deep level stays put while those edges move, so its depth changes by that edge's shift.", "No positive state was found to be stable in the gap (though the crossing (+1/0) lies only 0.10 eV inside the valence band).", "At a charge of 0, with three unpaired electrons and 89% of the atoms' spin on one Co, it has 4 Te at 2.60 Å, where Mg had 4 Te at 2.78 Å. At a charge of −1, with two unpaired electrons and 97% of the atoms' spin on one Co, it has 4 Te at 2.59 Å, where Mg had 4 Te at 2.78 Å.", "These energies put the crystal 2 meV per atom above its competing phases of other formulas, which is within the functional's error, so it is taken as level with them, which narrows the chemical potentials' range or fixes them.", "At a charge of −1 the defect can capture a hole from the valence-band top, which frees 1.67 eV. The atoms then move, by 3.4 amu^½ Å in mass-weighted distance, and give 0.17 eV to phonons, so the emission peaks at 1.50 eV. Of that relaxation, 0.07 eV is the correction for the cell's size, mostly for the ions' polarisation beyond it. The motion and its forces are only those within the cell. By the forces that set off that motion, the phonons' mean energy is 13 meV, and so the Huang–Rhys factor is 13. That makes the band 0.11 eV wide at half its height in the cold, and 0.23 eV at 300 K. The two states' parabolas cross 3.3 eV up, which is the classical barrier to capture without light. Any error in HSE06's gap passes into these energies. Stiff modes rule the phonons' mean energy, so the Huang–Rhys factor is a lower bound. This isn't the light of a transition within Co's own d or f shells, which wasn't calculated. In our tests in GaN, this method's emission peaks were 0.15 to 0.9 eV too low.", "With the Fermi level at the valence-band top, the formation energy is 1.58 eV at a charge of +3, 5.30 eV at −2 and 8.76 eV at −3. By these runs those charges are never stable, and in a larger cell the defect may not keep them."]}, "run_times": {"this_property": ["Our DFT code, r²SCAN single point, 2 runs (8 atoms): 9 s (32 k-points) and 12 s (147 k-points) on 4 vCPUs (AMD EPYC).", "Our DFT code, r²SCAN single point with band energies, 3 runs (8 atoms): from 8 s (32 k-points, bands at 10 k-points) to 14 s (32 k-points, bands at 39 k-points) on 4 vCPUs (AMD EPYC), summing to 33 s.", "Our DFT code, HSE06 single point with band energies (8 atoms, 32 k-points, bands at 1 k-point): 45 s on 16 vCPUs (AMD EPYC).", "Our DFT code, r²SCAN DFPT Γ-point phonons, permittivity and Born charges with their ground state (8 atoms, 75 k-points, 7×7×7 k-mesh for the density and further k-points of its own for the field's response): 57 s on 16 vCPUs (AMD EPYC).", "pydefect, finite-size charge corrections, 42 runs: 2 to 3 s each on 4 vCPUs, summing to 1.7 min.", "Its runs, timed or not, include those on the perfect crystal, and any on an element, but not those behind its hull of competing phases."]}}